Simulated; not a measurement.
{"formula": "Sr2WO5", "space_group": "Pnma", "property": "electronic permittivity and Born charges", "method": {"name": "HSE06 perturbation theory, with the ions held, on the structure from r²SCAN", "program": "dft", "known_error": "In our tests of HSE06 on 19 crystals without moments, the electronic permittivity was typically 2% from the measured one, and at worst 35% too low."}, "notes": ["The indices and the reflectance, at normal incidence, hold well below the gap and above the vibrations, and the polarisability is by Clausius and Mossotti's relation. A single permittivity is a mean over directions, and the single index and the reflectance follow from the mean electronic permittivity. The principal indices are listed lowest first, and the birefringence is their spread.", "Tensors have x along a and y in the plane of a and b, and a Born tensor is that of the atom at its site's listed position, with a row for each direction of the field. An element's sites are numbered in the structure's order.", "The values leave out spin–orbit coupling.", "The remaining notes are on the crystal's structure and ground state.", "A real form can lie above another if it is made at high pressure or temperature. DFT can also misrank two forms, as r²SCAN puts rutile above anatase, and hcp Co above bcc.", "In a wide-gap oxide of Ti, V, Nb, Ta, Mo or W, the gap in r²SCAN is typically 0 to 15% below the measured edge of absorption, by our tests."], "caution": "Some of these results are doubtful; see the notes after them.", "structure": {"cell": {"a": 7.209, "b": 5.548, "c": 10.945}, "sites": [["Sr", "4c", 0.0211, 0.25, 0.2166], ["Sr", "4c", 0.3172, 0.25, 0.9149], ["W", "4c", 0.3124, 0.25, 0.5644], ["O", "4a", 0, 0, 0], ["O", "4c", 0.2271, 0.25, 0.3955], ["O", "4c", 0.4594, 0.25, 0.7042], ["O", "8d", 0.1604, 0.0021, 0.61]], "relaxed_in": "r²SCAN", "starting_structure": "a calculated one from the Materials Project"}, "values": {"electronic_permittivity": 3.89, "refractive_index": 1.97, "principal_refractive_indices": [1.945, 1.964, 2.007], "birefringence": 0.063, "reflectance_below_the_gap": 0.107, "electronic_polarisability_Å3_per_formula_unit": 12.8, "electronic_permittivity_tensor": [[3.78, 0, 0], [0, 4.03, 0], [0, 0, 3.86]], "born_charges_e": [{"site": "Sr1", "mean": 2.74, "tensor": [[2.3, 0, 0.03], [0, 2.73, 0], [0.27, 0, 3.19]]}, {"site": "Sr2", "mean": 2.57, "tensor": [[2.78, 0, -0.38], [0, 2.5, 0], [-0.33, 0, 2.43]]}, {"site": "W", "mean": 6.78, "tensor": [[6.52, 0, -0.08], [0, 7.59, 0], [0.06, 0, 6.22]]}, {"site": "O1", "mean": -2.75, "tensor": [[-2.87, 1.39, -0.74], [1.84, -3.59, 0.85], [-0.7, 0.61, -1.8]]}, {"site": "O2", "mean": -2.5, "tensor": [[-2.07, 0, -1.01], [0, -1.85, 0], [-0.56, 0, -3.58]]}, {"site": "O3", "mean": -2.26, "tensor": [[-2.0, 0, -0.69], [0, -1.58, 0], [-0.91, 0, -3.21]]}, {"site": "O4", "mean": -2.29, "tensor": [[-2.34, -1.01, 0.45], [-0.94, -2.9, 0.37], [0.47, 0.45, -1.62]]}]}, "ground_state": {"method": "r²SCAN", "program": "dft", "energy_above_hull_meV_per_atom": 13, "magnetic_order": "none"}, "notes_on_the_results": {"notes": ["The field's k-mesh was a little too coarse. So the response is corrected by two thirds of the change that r²SCAN shows from that mesh to a converged one, since HSE06's electronic permittivity changed by about that share in our tests. Uncorrected, its mean is 3.86.", "The structure's stability wasn't tested in HSE06. In r²SCAN a vibration at Γ is imaginary, at 74i cm⁻¹.", "The remaining notes are on the crystal's structure and ground state.", "The crystal lies 13 meV per atom above another structure of this formula, one from our own calculations in space group C2/m."]}, "run_times": {"this_property": ["HSE06 single point (32 atoms, 8 k-points): 42 s on 16 vCPUs (AMD EPYC).", "HSE06 DFPT permittivity and Born charges with their ground state (32 atoms, 8 k-points): 8.4 min on 16 vCPUs (AMD EPYC).", "r²SCAN DFPT permittivity and Born charges with their ground state, 2 runs (32 atoms): 1.7 min (8 k-points) and 4.7 min (24 k-points, 96-point k-mesh for the field's response in a reduced basis) on 16 vCPUs (Intel Xeon).", "Together these used 4.1 vCPU-hours."]}}